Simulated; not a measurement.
{"formula": "Cu4NiSe4", "space_group": "I-42m", "property": "band gap", "method": {"name": "HSE06, without phonons or spin–orbit coupling", "program": "dft", "known_error": "In our tests HSE06 left no gap in two magnets that are measured to have one of about 1 eV or more."}, "notes": ["The calculation keeps the crystal's symmetry, so it could miss a gap that needs orbitals or charges to order, or atoms to pair.", "The remaining notes are on the crystal's structure and ground state.", "r²SCAN can give a metal moments that are too large, or that the real one lacks, and can choose the wrong order."], "caution": "The crystal's structure or ground state is in some doubt; see the notes after the results.", "values": {"band_gap_eV": 0.0, "sizes_of_the_largest_moments_within_atomic_spheres_μB": {"Ni": 1.29}}, "structure": {"cell": {"a": 5.506, "c": 11.111}, "sites": [["Cu", "4c", 0, 0.5, 0], ["Cu", "4e", 0, 0, 0.2424], ["Ni", "2a", 0, 0, 0], ["Se", "8i", 0.2464, 0.2464, 0.3755]], "relaxed_in": "r²SCAN", "starting_structure": "a calculated one from the Alexandria database"}, "ground_state": {"method": "r²SCAN", "program": "dft", "energy_above_hull_meV_per_atom": 48, "band_gap_eV": 0.0, "magnetic_order": "antiferromagnetic"}, "notes_on_the_results": {"notes": ["The remaining notes are on the crystal's structure and ground state.", "In its magnetic order, a distortion shifts atoms by up to 0.01 Å, which is averaged out in the structure that is given."]}, "run_times": {"this_property": ["HSE06 single point with band energies, 2 runs (18 atoms, 64 k-points, bands at 11 k-points, spin-polarised): 5.2 to 5.4 min each on 32 vCPUs (AMD EPYC).", "PBEsol+U single point, 2 runs (18 atoms, 15 k-points, spin-polarised): 28 to 36 s each on 4 vCPUs (AMD EPYC).", "PBEsol+U search for the lowest filling of the orbitals (18 atoms, 15 k-points, spin-polarised, light settings): 16 min on 4 vCPUs (AMD EPYC).", "Together these used 6.7 vCPU-hours."]}}